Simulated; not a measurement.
{"formula": "Ag2GaBO4", "space_group": "I-4", "property": "self-trapping of a carrier as a small polaron", "of": {"carrier": "electron"}, "method": {"name": "r²SCAN supercell at one k-point, searched from several distortions in PBEsol, with the carrier's self-interaction avoided by taking its energy from an orbital of the distorted, neutral cell and its forces from a run with a twentieth of it", "program": "VASP 6.6.1, with our DFT code for the permittivities", "known_error": "In 34 cases in oxides and halides, of which only three were free holes, it agreed with measurement on whether a carrier traps itself."}, "notes": ["A starting distortion around a single atom was calculated for Ag, and for no other element.", "Only a few of the crystal's bonds and sites were distorted, so a trap elsewhere isn't ruled out.", "The remaining notes are on the crystal's structure and ground state.", "r²SCAN puts Cu's and Ag's filled d levels too high, so such a compound's gap is typically 0.8 to 1.5 eV too narrow, and can close."], "values": {"trapping_energy_eV": 0.0}, "structure": {"cell": {"a": 4.894, "c": 7.507}, "sites": [["Ag", "2a", 0, 0, 0], ["Ag", "2c", 0, 0.5, 0.25], ["Ga", "2b", 0, 0, 0.5], ["B", "2d", 0, 0.5, 0.75], ["O", "8g", 0.1277, 0.2842, 0.6385]], "relaxed_in": "r²SCAN", "starting_structure": "a calculated one from the Alexandria database"}, "ground_state": {"method": "r²SCAN", "program": "our DFT code", "energy_above_hull_meV_per_atom": 77, "magnetic_order": "none"}, "notes_on_the_results": {"notes": ["The supercell has 64 atoms, and its images lie 9.8 Å apart. In that cell, at one mean-value k-point, away from Γ, VASP relaxed three starting distortions with PBEsol, in which none bound the electron, and then the likeliest of them with r²SCAN. In r²SCAN, at that k-point, the undistorted cell's lowest empty orbital is 46% on Ag, 45% on O and 6% on Ga, counting only what lies within spheres about the atoms, which would miss much of it if it is s-like.", "No self-trapped electron was found. From the likeliest starting structure it spread too far to count as localised in both functionals, even when the forces that it exerts on the atoms were artificially increased. So the trapping energy is given as 0. A large polaron, wider than the cell, isn't ruled out."]}, "run_times": {"this_property": ["Our DFT code, r²SCAN single point (8 atoms, 5×5×5 k-mesh): 5 s on 4 vCPUs (Intel Xeon 6975P-C).", "Our DFT code, r²SCAN DFPT Γ-point phonons, permittivity and Born charges with their ground state (8 atoms, 245 k-points, further k-points of its own for the field's response): 1.9 min on 4 vCPUs (Intel Xeon 6975P-C)."]}}